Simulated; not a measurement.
{"formula": "Ag5ZnSn", "space_group": "P4/mmm", "property": "Bader charges", "method": {"name": "r²SCAN, with Bader's analysis of the density", "program": "our DFT code", "known_error": "In our tests on over 100 crystals, our DFT code's and VASP's mean charges of an element differed by 0.01 e in the median, and by about 0.3 e at most, in perchlorates, where our DFT code's match a calculation with all the electrons."}, "notes": ["Sites are numbered by element in the order of the structure's list, and are given only where an element's atoms differ by 0.05 e or more.", "A Bader charge is not an oxidation state: in a salt it's usually smaller, and in an alloy it also counts how the atoms share the space.", "Our own script averages the atoms' charges, and gives any maximum of the density on a bond between two like atoms of a non-metal or metalloid to those atoms.", "Electrons between the atoms, as in an electride, count as an atom's unless the density has a maximum there.", "The values leave out spin–orbit coupling.", "The remaining notes are on the crystal's structure and ground state.", "r²SCAN puts grey tin, the reference for Sn, about 0.1 eV per atom too far below white tin, the metal (against the real difference in Mehl et al., arXiv:2010.07168). So a metal's formation energy can be about 0.1 eV too high for each Sn atom, as our fit to measured intermetallics also finds, with a wide scatter. That changes its energy above the hull only where elemental Sn is a competing phase."], "structure": {"cell": {"a": 4.324, "c": 6.974}, "sites": [["Ag", "1a", 0, 0, 0], ["Ag", "4i", 0, 0.5, 0.2876], ["Zn", "1b", 0, 0, 0.5], ["Sn", "1c", 0.5, 0.5, 0]], "relaxed_in": "r²SCAN", "starting_structure": "a calculated one from the Alexandria database"}, "values": {"mean_charges_e": {"Ag": -0.11, "Zn": 0.27, "Sn": 0.27}, "charges_of_unlike_sites_e": {"Ag1": -0.06, "Ag2": -0.12}, "mean_basin_volumes_Å3": {"Ag": 19.2, "Zn": 13.4, "Sn": 20.8}}, "ground_state": {"method": "r²SCAN", "program": "our DFT code", "energy_above_hull_meV_per_atom": 96, "magnetic_order": "none"}, "run_times": {"this_property": ["Our DFT code, r²SCAN single point with Bader charges (7 atoms, 640 k-points): 23 s on 4 vCPUs (AMD EPYC)."]}}